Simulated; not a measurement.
{"formula": "LiTlAl2Br8", "space_group": "P-3", "property": "relaxed structure and formation energy", "method": {"name": "r²SCAN+rVV10", "program": "our DFT code"}, "notes": ["A learned potential took the relaxation's first steps, and DFT finished it. No distortion of lower symmetry was looked for, except any that an order of spins or orbitals brings, so the crystal may be unstable against one.", "The values with spin–orbit coupling rest on a further run, with no atom moved. All the others leave it out. In our tests on six compounds, our DFT code and VASP differed by 0.01 eV per atom on average in the coupling's effect on the formation energy.", "The hull is built from a list of measured and predicted phases of these elements, in the same method. Most of those were relaxed by a learned potential and then loosely by DFT, which in a few left the potential's cell as it was.", "Without spin–orbit coupling, which lowers free atoms of Tl, Pb, Bi and Po, the cohesive energy is too high.", "A label such as Br1 counts that element's sites, in the structure's order.", "The formation energy is relative to bcc Li, hcp Tl, fcc Al and solid Br₂.", "Our list of phases has no other structure of this formula, so none was compared.", "Without spin–orbit coupling, the gap in r²SCAN+rVV10 of a halide of Tl or Pb is typically about 10% too narrow.", "With spin–orbit coupling a gap in r²SCAN+rVV10 is usually too narrow, so it needn't be nearer the real one than the gap without."], "values": {"formation_energy_eV_per_atom": -1.32, "energy_above_hull_meV_per_atom": 5, "cohesive_energy_eV_per_atom": 3.26, "band_gap_eV": 4.86, "gap_is_direct": false, "least_direct_gap_eV": 4.91, "density_g_per_cm3": 4.28, "volume_Å3_per_atom": 29.28, "magnetic_order": "none", "formation_energy_with_spin_orbit_eV_per_atom": -1.3, "band_gap_with_spin_orbit_eV": 4.18, "least_direct_gap_with_spin_orbit_eV": 4.22, "dimensions_of_bonding": 3, "is_polar": false, "nearest_neighbours_Å": {"Al–Br": 2.3, "Li–Br": 2.72, "Tl–Br": 3.73}, "neighbours": {"Li": "6 Br at 2.72 Å [LiBr₆ octahedron]", "Tl": "12 Br (6 at 3.73 and 6 at 3.80 Å) [TlBr₁₂ cuboctahedron]", "Al": "4 Br (1 at 2.30 and 3 at 2.31 Å) [AlBr₄ tetrahedron]", "Br1": "1 Al at 2.30 Å and 3 Tl at 3.80 Å", "Br2": "1 Al at 2.31 Å, 1 Li at 2.72 Å and 1 Tl at 3.73 Å"}, "lowest_mixture_of_other_formulas": [{"formula": "LiAlBr4", "space_group": "P2_1/c", "share_of_atoms": 0.5, "formation_energy_eV_per_atom": -1.44, "structure_is_by_analogy": true}, {"formula": "TlAlBr4", "space_group": "P2/c", "share_of_atoms": 0.5, "formation_energy_eV_per_atom": -1.209, "structure_is_from": "the Materials Project"}], "energy_above_that_mixture_meV_per_atom": 5}, "structure": {"cell": {"a": 6.579, "c": 9.374}, "sites": [["Li", "1a", 0, 0, 0], ["Tl", "1b", 0, 0, 0.5], ["Al", "2d", "1/3", "2/3", 0.2496], ["Br", "2d", "1/3", "2/3", 0.4952], ["Br", "6g", 0.0007, 0.3291, 0.1752]], "relaxed_in": "r²SCAN+rVV10", "before_relaxation": {"source": "a calculated one from the Alexandria database", "space_group": "P-3", "cell": {"a": 6.824, "c": 9.733}, "sites": [["Li", "1a", 0, 0, 0], ["Tl", "1b", 0, 0, 0.5], ["Al", "2d", "1/3", "2/3", 0.2469], ["Br", "2d", "1/3", "2/3", 0.4862], ["Br", "6g", 0.0165, 0.3313, 0.1764]]}}, "notes_on_the_results": {"notes": ["Through its 6 Br, Li shares faces with 2 Tl, and corners with 6 Al. Through its 12 Br, Tl shares faces with 2 Li, and edges with 6 Tl and 6 Al. Through its 4 Br, Al shares edges with 3 Tl, and corners with 3 Li.", "No moments survive from a start with parallel spins.", "The band gap is indirect, from M to A. The least direct gap lies at a point near k = (0.22, 0.14, 0.14). Here k is in the reciprocal axes of the conventional cell."], "on_the_method": {"known_error": "On compounds with a large volume per atom in our tests, it missed measured formation enthalpies by 0.06 eV per atom and volumes by 1.7% on average. Its competing phases and elements may have used any of our builds. Put on one zero, their energies agreed within 0.13 meV per atom in nine of ten, but about one magnetic run in fifty ended in another state."}}, "run_times": {"relaxation_and_ground_state": ["The learned potential PET-MAD, first guess at the structure, which DFT may not use (12 atoms): 11 s on 4 vCPUs (AMD EPYC).", "Our DFT code, r²SCAN+rVV10 single point, 2 runs (12 atoms): 10 s (18 k-points) and 19 s (24 k-points, spin-polarised) on 4 vCPUs (Intel Xeon).", "Our DFT code, r²SCAN+rVV10 relaxation (12 atoms, 24 k-points, 6 steps): 24 s on 4 vCPUs (Intel Xeon).", "Our DFT code, r²SCAN+rVV10 relaxation (12 atoms, 150 k-points, 2 steps): 4 s on 16 vCPUs (AMD EPYC).", "Our DFT code, r²SCAN+rVV10 single point with band energies, 2 runs (12 atoms, 24 k-points): 5 s (bands at 33 k-points) and 7 s (bands at 39 k-points) on 16 vCPUs (Intel Xeon).", "Our DFT code, r²SCAN+rVV10+SOC single point with band energies, 2 runs (12 atoms, 18 k-points): 13 s (bands at 10 k-points) and 15 s (with a search for the band edges over many further k-points) on 16 vCPUs (Intel Xeon).", "Together these used 16 vCPU-minutes."]}}